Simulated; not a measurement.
{"formula": "NaTmGeO4", "space_group": "Pnma", "property": "Bader charges", "method": {"name": "r²SCAN, with Bader's analysis of the density", "program": "our DFT code", "known_error": "In our tests on ten compounds of lanthanides with 4f in the core, our DFT code's charge on the lanthanide was 0.03 to 0.08 e higher than VASP's, and no other element's differed by more."}, "notes": ["A Bader charge is not an oxidation state: in a salt it's usually smaller, and in an alloy it also counts how the atoms share the space.", "Our own script averages the atoms' charges, and gives any maximum of the density on a bond between two like atoms of a non-metal or metalloid to those atoms.", "The remaining notes are on the crystal's structure and ground state.", "Tm is calculated as trivalent, with its 4f electrons held in the core, so their moment and levels are left out. Its PAW file is pslibrary's, regenerated with an added f projector that was set by agreement with VASP.", "Tm's empty 4f level may really lie below the conduction band, and narrow the gap.", "The gap in r²SCAN is usually too narrow, unless a real 4f level lies inside it."], "structure": {"cell": {"a": 11.272, "b": 6.344, "c": 5.231}, "sites": [["Na", "4a", 0, 0, 0], ["Tm", "4c", 0.2233, 0.25, 0.4951], ["Ge", "4c", 0.4022, 0.25, 0.0535], ["O", "4c", 0.0468, 0.25, 0.3279], ["O", "4c", 0.3888, 0.25, 0.7248], ["O", "8d", 0.1752, 0.5402, 0.7091]], "relaxed_in": "r²SCAN", "starting_structure": "a calculated one from the Materials Project"}, "values": {"mean_charges_e": {"Na": 0.88, "Tm": 2.26, "Ge": 2.41, "O": -1.39}, "mean_basin_volumes_Å3": {"Na": 8.2, "Tm": 12.7, "Ge": 7.9, "O": 16.2}}, "ground_state": {"method": "r²SCAN", "program": "our DFT code", "energy_above_hull_meV_per_atom": 0, "magnetic_order_without_4f_moments": "none"}, "run_times": {"this_property": ["Our DFT code, r²SCAN single point with Bader charges (28 atoms, 108 k-points): 17 s on 16 vCPUs (AMD EPYC)."]}}